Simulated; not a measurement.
{"title": "Ga(C₂H₅)₃(g) → Ga(C₂H₅)₂* + C₂H₅*, at two bonded surface atoms (bare In and bare P) on InP(110)", "sort": "dissociative adsorption", "process": "epitaxy on InP from the vapour, or its doping, pretreatment or contamination", "equation": "Ga(C₂H₅)₃(g) → Ga(C₂H₅)₂* + C₂H₅*", "surface": "InP(110): unreconstructed, and the face of cleavage rather than the usual one of growth. It is clean. The site is two bonded surface atoms (In and P), which are bare. In the equation, * marks a group on the surface.", "molecules": ["triethylgallium"], "series": [{"series": "dissociative adsorption, as the reaction changes (crystal: InP; face: (110); cover of the other sites: none; at two bonded surface atoms (bare In and bare P))", "what_changes": "the reaction", "here": "Ga(C₂H₅)₃(g) → Ga(C₂H₅)₂* + C₂H₅*"}, {"series": "dissociative adsorption, as the face changes (reaction: Ga(C₂H₅)₃(g) → Ga(C₂H₅)₂* + C₂H₅*; crystal: InP; cover of the other sites: none)", "what_changes": "the face", "here": "(110), at two bonded surface atoms (bare In and bare P)"}, {"series": "dissociative adsorption, as the crystal changes (reaction: Ga(C₂H₅)₃(g) → Ga(C₂H₅)₂* + C₂H₅*; face: (110); cover of the other sites: none; site: two bonded surface atoms)", "what_changes": "the crystal", "here": "InP, at two bonded surface atoms (bare In and bare P)"}, {"series": "dissociative adsorption, as the site changes (reaction: Ga(C₂H₅)₃(g) → Ga(C₂H₅)₂* + C₂H₅*; crystal: InP; face: (110); cover of the other sites: none)", "what_changes": "the site", "here": "at two bonded surface atoms (bare In and bare P)"}], "method": {"slab": "The slab has 5 atomic layers, and was built at the bulk's r²SCAN+rVV10 lattice constants. Its lowest layer is held, as is the underside's ending of H. The top's reconstruction and cover were chosen, and weren't tested against others. For this record DFT relaxed all but the 24 held atoms of the slab's 72 (In₃₀P₃₀H₁₂), in a periodic cell of 12.49 by 11.77 Å at 90° (1.47 nm²) that is 27.5 Å high. Any DFT that went into making the slab beforehand, as for its lattice constants, was done in our DFT code, another plane-wave PAW code.", "dft": "Plane-wave PAW DFT in VASP 6.6.1, with a cutoff of 500 eV, a 2×2 mesh of k-points shifted from Γ by 0.5 and 0.5 of a step, Gaussian smearing of 0.02 eV and a dipole correction. Each gas is one molecule in a box, at the same cutoff. The PAW datasets are VASP's C_GW_new, Ga_d, H_GW, In_d and P_h, whose projectors are applied in real space on slabs. Structures were converged on r²SCAN+rVV10's own forces, to 0.03 eV/Å unless a doubt says otherwise, by our optimiser, in which a learned potential only chooses the next point. Each energy is then a single point from a fresh start, with its total moment held at a whole number. Where a closed shell on a slab had orbitals that polarise easily, or a narrow gap, a start with opposed moments was tried too, and a triplet if that won, if the gap was narrow or, in r²SCAN+rVV10, if one atom had filled and empty levels close together. A molecule with a small gap was tried at other total moments. Other methods began from r²SCAN+rVV10's moments, and on a slab kept an open shell's total. The lowest state is given, and that search can miss a lower one. The values in HSE06-D3(BJ), rev-vdW-DF2 and RPBE are such single points on r²SCAN+rVV10's structures, and not those methods' own minima or saddles. RPBE has no dispersion term, so can put a state that dispersion binds, as it does a large adsorbed molecule, far too high. Short launches in RPBE start each run, seed its spins, and print the charges of r²SCAN+rVV10's orbitals, which they then hold still. Their energies and forces, of which VASP can warn, aren't used.", "search": "Paths were searched with the potential PET-MAD (PET-MAD-S 1.6, learned from r²SCAN without spin), with D3(BJ) added. From 2 choices of reacting atoms it relaxed 112 poses with the bonds half made, tried to climb from 16 of them to saddles, and drove the bonds from 10 other starts, and found 10 paths, repeats included. The choices were of these sorts: Ga(C₂H₅)₂ goes to the In atom and C₂H₅ to the P atom; Ga(C₂H₅)₂ goes to the P atom and C₂H₅ to the In atom. 3 of the lowest paths were then tried in DFT. The record gives one that runs downhill from the gas if there is one, and otherwise the lowest, preferring those without side reactions. Each saddle has a negative curvature in DFT, and was followed down on both sides. A lower path, or another reaction altogether, may exist. Any barrier between the gas and the path's start wasn't searched for in DFT.", "zero_point_terms": "They are harmonic, from the vibrations of 20 atoms at and around the reacting bonds, with all the others held. Each is for r²SCAN+rVV10's own states, and needn't suit a method whose value is between others. None is given for a value whose free molecule isn't wholly among those atoms. DFT's are from central differences of 0.03 Å, which soften the turning of an X–H, so that a free H₂'s or HF's reads up to about 200i cm⁻¹. "}, "known_errors": ["This sort of step missed our check against measurements. Against 3 measured activation energies of hydrides' and HCl's sticking on Si(001) and Ge(001), with zero-point terms added and the lowest of our mechanisms for each, r²SCAN+rVV10 was off by 0.33 eV on average (98% of their mean size), and too low in each. On the same structures the error was 0.26 eV (77%) in HSE06-D3(BJ), 0.21 eV (62%) in rev-vdW-DF2, 0.19 eV (57%) in RPBE. An apparent activation energy of sticking is only a rough measure of the saddle's energy from the gas. These checks, and any counts of repeated searches, are from calculations in our DFT code, another code. On our DFT code's structures for 81 cases, VASP's barriers and energies differed from that code's by a mean 0.016 eV in r²SCAN+rVV10 (1.4% of their mean size), by 0.009 eV or less in HSE06-D3(BJ) and RPBE (under 1%), and by 0.031 eV in rev-vdW-DF2 (3%). In the 38 quickest of 64 cases that were repeated whole, r²SCAN+rVV10's values differed by a median 0.013 eV (1%). But three of those searches ended with another path or site, and had values up to fourfold, or 1.5 eV, apart.", "In 94 random steps of this kind, a second search with two to four times the tries found a path more than 0.1 eV lower, or one with no barrier, in 6, where barriers averaged 1.0 eV. Six slower ones hadn't ended, and neither search can find a mechanism that wasn't among its routes.", "In our DFT code, a finer k-mesh moved barriers and reaction energies by under 0.01 eV on average (under 1%), and by 0.17 eV at most.", "Energies are electronic ones, extrapolated to no smearing, with no zero-point, thermal or entropy terms and no spin–orbit coupling. They hold for this slab and coverage, and the slab's size wasn't varied for this case."], "doubts": ["Some of these results are doubtful; see the notes after them."], "reacting_bonds": {"site_and_mechanism": "Ga(C₂H₅)₂ goes to the P atom and C₂H₅ to the In atom", "bonds_to_form": ["Ga73–P4", "C74–In8"], "bonds_to_break": ["Ga73–C74"]}, "outcome": "One saddle was found on the path.", "values": [{"quantity": "barrier", "definition": "The energy of the saddle less that of the adsorbed complex. The path itself starts 0.42 eV above the latter, and no barrier between those two was calculated.", "eV": {"r²SCAN+rVV10": 0.41, "HSE06-D3(BJ)": 0.41, "rev-vdW-DF2": 0.42, "RPBE": 0.33}, "agreement": "The slab's 3 methods with dispersion span 0.01 eV, or 2% of r²SCAN+rVV10's value.", "zero_point_term_to_add_eV": {"r²SCAN+rVV10": 0.01}}, {"quantity": "saddle's energy from the gas", "definition": "The energy of the saddle less that of the reactants apart. It's negative where the saddle lies below the gas's level.", "eV": {"r²SCAN+rVV10": -1.15, "HSE06-D3(BJ)": -1.28, "rev-vdW-DF2": -0.91, "RPBE": 0.39}, "agreement": "The slab's 3 methods with dispersion agree on the sign, and span 0.37 eV, or 32% of r²SCAN+rVV10's value. RPBE, without dispersion, has the opposite sign to r²SCAN+rVV10."}, {"quantity": "reverse barrier", "definition": "The energy of the saddle less that of the path's end.", "eV": {"r²SCAN+rVV10": 0.37, "HSE06-D3(BJ)": 0.43, "rev-vdW-DF2": 0.42, "RPBE": 0.55}, "agreement": "The slab's 3 methods with dispersion span 0.06 eV, or 16% of r²SCAN+rVV10's value.", "zero_point_term_to_add_eV": {"r²SCAN+rVV10": 0.01}}, {"quantity": "largest rise", "definition": "Each method's own largest rise from one state to a later one, between the reactants and the products, among the states that it calculated. In r²SCAN+rVV10 it's from the adsorbed complex to the path's start.", "eV": {"r²SCAN+rVV10": 0.42, "HSE06-D3(BJ)": 0.41, "rev-vdW-DF2": 0.42, "RPBE": 0.39}, "agreement": "The slab's 3 methods with dispersion span 0.01 eV, or 2% of r²SCAN+rVV10's value."}, {"quantity": "adsorption energy", "definition": "The energy of the adsorbed complex less that of the reactants apart. It's negative where the gas binds, before it reacts. Only places near the reacting sites were searched.", "eV": {"r²SCAN+rVV10": -1.56, "HSE06-D3(BJ)": -1.69, "rev-vdW-DF2": -1.34, "RPBE": 0.06}, "agreement": "The slab's 3 methods with dispersion agree on the sign, and span 0.35 eV, or 22% of r²SCAN+rVV10's value. RPBE, without dispersion, has the opposite sign to r²SCAN+rVV10."}, {"quantity": "reaction energy", "definition": "The energy of the path's end less that of the reactants apart. It's negative where the step releases energy. The product is the minimum in which this path ends, and may not be the lowest.", "eV": {"r²SCAN+rVV10": -1.52, "HSE06-D3(BJ)": -1.71, "rev-vdW-DF2": -1.34, "RPBE": -0.15}, "agreement": "The slab's 3 methods with dispersion agree on the sign, and span 0.37 eV, or 24% of r²SCAN+rVV10's value. RPBE, without dispersion, has the same sign as r²SCAN+rVV10."}, {"quantity": "reaction energy to the lowest product found", "definition": "The same equation's energy, to the lowest product of a separate search over sites and conformers, which a learned potential proposed and DFT relaxed. No path to that product was calculated. This case's series take this value. Its route or site, before it relaxed: Ga(C₂H₅)₂ goes to the P atom and C₂H₅ to the In atom. In it P4 is bonded to Ga73, In7, In16 and In8; In8 is bonded to C74, P5, P20 and P4; Ga73 is bonded to C81, C88 and P4; C74 is bonded to H80, H79, C75 and In8. It's the lower of the two in r²SCAN+rVV10, but in RPBE the product of the plain reaction energy lies lower.", "eV": {"r²SCAN+rVV10": -1.65, "HSE06-D3(BJ)": -1.87, "rev-vdW-DF2": -1.45, "RPBE": -0.1}, "agreement": "The slab's 3 methods with dispersion agree on the sign, and span 0.42 eV, or 25% of r²SCAN+rVV10's value. RPBE, without dispersion, has the same sign as r²SCAN+rVV10."}], "rate_constants": {"about": "log₁₀ of rates in s⁻¹ over one saddle at one site, by harmonic transition-state theory. Each takes its method's energies, and r²SCAN+rVV10's quantum vibrations of the atoms that the zero-point terms cover, with those under 50 cm⁻¹ raised to that. The spread is that of the methods with dispersion. It isn't the whole error, since tunnelling, other paths, anharmonic motion and the other atoms' entropy are left out. None is given where a barrier is too low for the theory, or from a molecule that the method binds by under 3kT. They haven't been checked against measurements, and aren't rates of growth or etching.", "tables": [{"of": "From the adsorbed complex over the saddle. The molecule can desorb instead, so this doesn't rank gases by how readily they react.", "rates": [{"celsius": 400, "log10_per_second": {"r²SCAN+rVV10": 8.9, "HSE06-D3(BJ)": 8.9, "rev-vdW-DF2": 8.8, "RPBE": null}, "spread_in_decades": 0.1}, {"celsius": 550, "log10_per_second": {"r²SCAN+rVV10": 9.5, "HSE06-D3(BJ)": 9.5, "rev-vdW-DF2": 9.4, "RPBE": null}, "spread_in_decades": 0.1}, {"celsius": 700, "log10_per_second": {"r²SCAN+rVV10": 9.9, "HSE06-D3(BJ)": 9.9, "rev-vdW-DF2": 9.8, "RPBE": null}, "spread_in_decades": 0.1}]}, {"of": "Backwards from the path's end over the saddle.", "rates": [{"celsius": 400, "log10_per_second": {"r²SCAN+rVV10": 9.1, "HSE06-D3(BJ)": 8.6, "rev-vdW-DF2": 8.7, "RPBE": 7.7}, "spread_in_decades": 0.5}, {"celsius": 550, "log10_per_second": {"r²SCAN+rVV10": 9.6, "HSE06-D3(BJ)": 9.2, "rev-vdW-DF2": 9.3, "RPBE": 8.5}, "spread_in_decades": 0.4}, {"celsius": 700, "log10_per_second": {"r²SCAN+rVV10": 9.9, "HSE06-D3(BJ)": 9.6, "rev-vdW-DF2": 9.7, "RPBE": 9.0}, "spread_in_decades": 0.3}]}]}, "notes": ["Where two minima follow each other on the path, the saddle between them wasn't located. They can differ in conformation or in bonding.", "HSE06-D3(BJ)'s exact exchange is on VASP's coarser grid (PRECFOCK = Fast). "], "states": {"about": "All of these are r²SCAN+rVV10's, unless a key names another method. An atom's number is its place in the cell, and a bonded neighbour is any atom within about 1.3 times the sum of the covalent radii, which at a saddle can be a mere contact. Energies count from the surface before the step, with any arriving gas far away. An imaginary wavenumber is from DFT's curvature along a direction that the optimiser's model gave, so its size is roughly a lower limit. A slab's gap and edges are those of the whole thin slab at its k-points, surface states and underside included, so they aren't the material's own. Those points omit Γ, so they can overstate even the slab's gap, and serve only to compare states. Where a molecule has no bound empty level, its LUMO is a state of its box. The dipole is the whole cell's, and is positive where its positive end is on top. Bader's charges are from VASP's smooth valence density, in basins that critic2 found, and in tests lay up to 0.23 e from those of our DFT code (about 6% of Si's, and 10% of H's). ", "in_order": [{"state": "the surface before the step", "is": "a minimum", "bonded_neighbours_Å": {"P4": "In7 2.51, In8 2.51, In16 2.56", "In8": "P5 2.51, P4 2.51, P20 2.52"}, "bader_charges_e": {"P4": -0.79, "In8": 0.84}, "gap_eV": {"r²SCAN+rVV10": 1.96, "HSE06-D3(BJ)": 2.37}, "band_edges_from_the_vacuum_eV": {"r²SCAN+rVV10": {"highest_filled": -5.61, "lowest_empty": -3.66}, "HSE06-D3(BJ)": {"highest_filled": -5.83, "lowest_empty": -3.46}}, "dipole_e_Å": -0.01}, {"state": "the arriving gas", "is": "a molecule of GaC₆H₁₅", "lengths_Å": {"Ga73–C74": 1.98}, "bonded_neighbours_Å": {"Ga73": "C81 1.97, C88 1.98, C74 1.98", "C74": "H79 1.09, H80 1.10, C75 1.54, Ga73 1.98"}, "bader_charges_e": {"Ga73": 1.21, "C74": -0.26}, "homo_lumo_gap_eV": {"r²SCAN+rVV10": 4.67, "HSE06-D3(BJ)": 5.41}}, {"state": "the adsorbed complex", "is": "a minimum off the path, the lowest that was found with the gas whole, which may lie at another site", "energy_eV": -1.56, "lengths_Å": {"Ga73–C74": 1.99, "Ga73–P4": 2.5, "H86–In2": 2.31}, "bonded_neighbours_Å": {"In2": "P10 2.53, P11 2.53, P14 2.54", "P4": "Ga73 2.50, In8 2.52, In7 2.52, In16 2.57", "Ga73": "C74 1.99, C88 2.00, C81 2.05, P4 2.50", "C74": "H80 1.10, H79 1.10, C75 1.53, Ga73 1.99", "H86": "C81 1.10"}, "bader_charges_e": {"In2": 0.93, "P4": -0.9, "Ga73": 1.18, "C74": -0.33, "H86": -0.07, "sum over the atoms from the gas": -0.13}, "gap_eV": {"r²SCAN+rVV10": 2.0, "HSE06-D3(BJ)": 2.44}, "dipole_e_Å": 0.06}, {"state": "the path's start", "is": "a minimum", "energy_eV": -1.14, "lengths_Å": {"Ga73–P4": 2.55, "C74–In8": 3.14, "Ga73–C74": 2.03}}, {"state": "intermediate 1", "is": "a minimum", "energy_eV": -1.16, "lengths_Å": {"Ga73–P4": 2.51, "C74–In8": 2.54, "Ga73–C74": 2.17}, "other_bonds_since_the_reactants": "In8–Ga73 formed"}, {"state": "the saddle", "is": "a saddle", "energy_eV": -1.15, "lengths_Å": {"Ga73–P4": 2.43, "C74–In8": 2.37, "Ga73–C74": 2.4}, "angles_deg": {"C74–Ga73–P4": 102, "Ga73–C74–In8": 76}, "bonded_neighbours_Å": {"P4": "Ga73 2.43, In7 2.50, In16 2.53, In8 2.59", "In8": "C74 2.37, P5 2.54, P20 2.54, P4 2.59, Ga73 2.92", "Ga73": "C88 1.97, C81 1.98, C74 2.40, P4 2.43, In8 2.92", "C74": "H80 1.09, H79 1.11, C75 1.53, In8 2.37, Ga73 2.40"}, "bader_charges_e": {"P4": -0.98, "In8": 0.96, "Ga73": 1.15, "C74": -0.34, "sum over the atoms from the gas": 0.0}, "gap_eV": {"r²SCAN+rVV10": 1.98, "HSE06-D3(BJ)": 2.41}, "dipole_e_Å": 0.28}, {"state": "the path's end", "is": "a minimum", "energy_eV": -1.52, "lengths_Å": {"Ga73–P4": 2.33, "C74–In8": 2.19, "Ga73–C74": 4.14}, "bonded_neighbours_Å": {"P4": "Ga73 2.33, In7 2.52, In16 2.56, In8 2.68", "In8": "C74 2.19, P5 2.56, P20 2.56, P4 2.68", "Ga73": "C88 1.97, C81 1.97, P4 2.33", "C74": "H79 1.09, H80 1.09, C75 1.52, In8 2.19"}, "bader_charges_e": {"P4": -0.96, "In8": 0.99, "Ga73": 1.09, "C74": -0.23, "sum over the atoms from the gas": 0.02}, "gap_eV": {"r²SCAN+rVV10": 1.99, "HSE06-D3(BJ)": 2.42}, "dipole_e_Å": 0.37}]}, "structures": {"about": "Positions in Å of the reacting groups and the atoms that hold them, with the vacuum along +z. The slab is periodic in its plane, so two bonded atoms may be printed a cell apart. The minima and saddles are r²SCAN+rVV10's.", "the path's start": "P4 2.09 4.23 15.79; P5 6.24 4.15 15.98; In7 -0.07 5.43 15.33; In8 4.22 5.48 15.36; In16 2.09 2.79 13.69; P20 4.17 7.32 13.65; Ga73 2.65 4.27 18.28; C74 3.53 6.09 18.36; C75 4.78 6.10 19.24; H76 5.20 7.10 19.37; H77 4.55 5.71 20.24; H78 5.56 5.46 18.83; H79 3.78 6.56 17.38; H80 2.78 6.79 18.75; C81 3.84 2.70 18.62; C82 3.66 1.53 17.65; H83 4.27 0.66 17.93; H84 2.62 1.20 17.59; H85 3.95 1.85 16.64; H86 4.89 3.02 18.61; H87 3.62 2.36 19.64; C88 0.80 4.11 19.01; C89 0.18 2.73 18.76; H90 -0.84 2.65 19.14; H91 0.13 2.51 17.68; H92 0.77 1.94 19.22; H93 0.86 4.30 20.09; H94 0.16 4.90 18.60", "the saddle": "P4 2.03 4.27 15.72; P5 6.25 4.13 15.96; In7 -0.12 5.47 15.29; In8 4.23 5.62 15.64; In16 2.10 2.77 13.68; P20 4.17 7.27 13.70; Ga73 2.76 4.72 17.99; C74 4.06 6.72 17.72; C75 5.04 6.48 18.87; H76 5.37 7.42 19.31; H77 4.60 5.88 19.67; H78 5.93 5.94 18.52; H79 4.48 7.52 17.09; H80 3.12 7.19 18.05; C81 3.92 3.24 18.63; C82 3.74 1.94 17.86; H83 4.35 1.13 18.29; H84 2.70 1.60 17.85; H85 4.05 2.07 16.82; H86 4.97 3.56 18.60; H87 3.67 3.09 19.69; C88 1.24 5.53 18.95; C89 0.21 4.47 19.35; H90 -0.65 4.90 19.86; H91 -0.17 3.93 18.47; H92 0.65 3.73 20.02; H93 1.62 6.06 19.83; H94 0.78 6.30 18.30", "the path's end": "P4 2.09 4.39 15.70; P5 6.23 4.14 16.00; In7 -0.13 5.50 15.25; In8 4.33 5.85 15.86; In16 2.10 2.80 13.69; P20 4.18 7.23 13.71; Ga73 1.56 3.43 17.75; C74 3.97 6.79 17.80; C75 4.08 5.76 18.92; H76 3.78 6.16 19.89; H77 3.44 4.88 18.74; H78 5.10 5.38 19.02; H79 4.69 7.61 17.94; H80 2.98 7.25 17.76; C81 2.36 1.69 18.20; C82 3.82 1.56 17.80; H83 4.21 0.54 17.96; H84 3.98 1.84 16.74; H85 4.48 2.23 18.36; H86 2.23 1.50 19.27; H87 1.76 0.92 17.69; C88 0.37 4.45 18.96; C89 -0.62 3.55 19.71; H90 -1.22 4.12 20.42; H91 -1.31 3.06 19.02; H92 -0.10 2.77 20.27; H93 1.03 4.97 19.66; H94 -0.17 5.22 18.40"}, "notes_on_the_results": {"doubts": ["The path's start lies 0.42 eV above the adsorbed complex. No path up to it was converged, so a higher saddle may lie there. Or a much easier way may start from that complex."]}, "run_times": ["relaxations with the learned potential PET-MAD and D3(BJ) (72 atoms): 23 s on 8 vCPUs (AMD EPYC).", "search for the step's paths with the learned potential PET-MAD and D3(BJ) (94 atoms): 3,334 s on 16 vCPUs (AMD EPYC).", "r²SCAN+rVV10 relaxation in VASP, with the learned potential PET-MAD choosing the steps, 7 runs (72 to 94 atoms): 909 to 2,936 s each on 32 vCPUs (AMD EPYC, Intel Xeon).", "r²SCAN+rVV10 single point in VASP, after a rough start in RPBE, 11 runs (72 to 94 atoms): 524 to 1,396 s each on 32 vCPUs (AMD EPYC, Intel Xeon).", "r²SCAN+rVV10 relaxation of a molecule in VASP, with the learned potential PET-MAD choosing the steps (22 atoms): 1,676 s on 8 vCPUs (AMD EPYC).", "r²SCAN+rVV10 single point of a molecule in VASP, after a rough start in RPBE (22 atoms): 285 s on 8 vCPUs (AMD EPYC).", "r²SCAN+rVV10 search for saddles and their ends in VASP, with the learned potential PET-MAD choosing the steps (94 atoms): 27,557 s on 32 vCPUs (AMD EPYC).", "rev-vdW-DF2 single point of a molecule in VASP, after a rough start in RPBE (22 atoms): 153 s on 8 vCPUs (AMD EPYC).", "RPBE single point of a molecule in VASP, after a rough start in RPBE (22 atoms): 76 s on 8 vCPUs (AMD EPYC).", "HSE06-D3(BJ) single point of a molecule in VASP, after a rough start in RPBE (22 atoms): 110 s on 8 vCPUs (AMD EPYC).", "rev-vdW-DF2 single point in VASP, after a rough start in RPBE, 5 runs (72 to 94 atoms): 377 to 698 s each on 32 vCPUs (AMD EPYC, Intel Xeon).", "RPBE single point in VASP, after a rough start in RPBE, 5 runs (72 to 94 atoms): 276 to 777 s each on 32 vCPUs (AMD EPYC).", "HSE06-D3(BJ) single point in VASP, after a rough start in RPBE, 5 runs (72 to 94 atoms): 1,872 to 8,621 s each on 32 vCPUs (AMD EPYC, Intel Xeon).", "r²SCAN+rVV10 force constants by finite differences in VASP, 4 runs (72 to 94 atoms): 7,917 to 42,017 s each on 32 vCPUs (AMD EPYC).", "r²SCAN+rVV10 force constants by finite differences in VASP (22 atoms): 6,454 s on 8 vCPUs (AMD EPYC).", "search for the lowest product with the learned potential PET-MAD and D3(BJ) (94 atoms): 388 s on 16 vCPUs (AMD EPYC)."]}